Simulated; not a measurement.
{"formula": "Rb3BaBi(P2O7)2", "space_group": "P2_1", "property": "effective masses", "method": {"name": "r²SCAN without spin–orbit coupling or phonons, as the bare bands' conductivity masses, averaged over each edge's carriers at 300 K", "program": "The DFT code and BoltzTraP2 26.3.1"}, "notes": ["A carrier's mass is the harmonic mean over directions.", "The distance to the next band is the least at one k-point, among the states within 0.1 eV of the edge.", "A density-of-states mass gives the effective density of states at 300 K, and can lie under the conductivity mass where a band isn't parabolic.", "Spin–orbit coupling on its heavy atoms can change the masses markedly.", "Coordinates of k are in the reciprocal axes of the conventional cell.", "The remaining notes are on the crystal's structure and ground state.", "With spin–orbit coupling a gap in r²SCAN is usually too narrow, so it needn't be nearer the real one than the gap without."], "caution": "Some of these results are doubtful; see the notes after them.", "values": {"electron_mass_mₑ": 7.8, "electron_masses_by_direction_mₑ": {"at 7° from c": 6.0, "along b": 6.2, "at 7° from the normal to the bc plane": 18}, "electron_density_of_states_mass_mₑ": 6.6, "effective_density_of_conduction_states_at_300_K_per_cm3": 4.2e+20, "conduction_bottom_at": "zone-boundary point k = (0.5, 0, 0)", "distance_to_the_next_conduction_band_eV": 0.0, "hole_mass_mₑ": 21, "hole_masses_by_direction_mₑ": {"along b": 15, "at 4° from the normal to the bc plane": 23, "at 4° from c": 34}, "hole_density_of_states_mass_mₑ": 8.9, "effective_density_of_valence_states_at_300_K_per_cm3": 6.7e+20, "valence_top_at": "zone-boundary point k = (0, 0, 0.5)", "distance_to_the_next_valence_band_eV": 0.0}, "structure": {"cell": {"a": 8.928, "b": 9.922, "c": 9.114, "beta": 106.67}, "sites": [["Rb", "2a", 0.0164, 0, 0.2389], ["Rb", "2a", 0.1852, 0.052, 0.7967], ["Rb", "2a", 0.3219, 0.661, 0.1907], ["Ba", "2a", 0.2552, 0.3268, 0.4782], ["Bi", "2a", 0.5014, 0.6379, 0.7731], ["P", "2a", 0.1265, 0.3092, 0.0889], ["P", "2a", 0.178, 0.7068, 0.5615], ["P", "2a", 0.368, 0.3694, 0.9334], ["P", "2a", 0.3807, 0.93, 0.5228], ["O", "2a", -0.0037, 0.7608, 0.0506], ["O", "2a", 0.0036, 0.6903, 0.5092], ["O", "2a", 0.0765, 0.4019, 0.1972], ["O", "2a", 0.2106, 0.8585, 0.507], ["O", "2a", 0.2285, 0.193, 0.1785], ["O", "2a", 0.2466, 0.7062, 0.7381], ["O", "2a", 0.248, 0.4073, 0.0293], ["O", "2a", 0.2721, 0.6087, 0.4948], ["O", "2a", 0.2743, 0.3526, 0.7686], ["O", "2a", 0.3578, 0.0752, 0.5603], ["O", "2a", 0.4175, 0.9098, 0.3714], ["O", "2a", 0.4497, 0.2386, 0.0016], ["O", "2a", 0.484, 0.4855, 0.9608], ["O", "2a", 0.4999, 0.3553, 0.3468]], "relaxed_in": "r²SCAN", "starting_structure": "a measured one from the Crystallography Open Database"}, "ground_state": {"method": "r²SCAN", "program": "dft", "energy_above_hull_meV_per_atom": 0, "magnetic_order": "none"}, "notes_on_the_results": {"notes": ["The remaining notes are on the crystal's structure and ground state.", "The ground state's band edges weren't searched for again with spin–orbit coupling, so its gap with that may be too wide.", "Without spin–orbit coupling, a wide gap in r²SCAN of an oxide of Bi is typically within about 10% of the measured edge of absorption."], "on_the_method": {"known_error": "We have no test on bands as narrow as its electrons' and holes', whose masses depend strongly on the functional, and whose real carriers often hop as small polarons."}}, "run_times": {"this_property": ["r²SCAN single point with band energies, 5 runs (46 atoms, 16 k-points): from 44 s (bands at 26 k-points) to 4.4 min (bands at 320 k-points) on 16 vCPUs (AMD EPYC), summing to 16 min.", "BoltzTraP2, band interpolation and Boltzmann transport (46 atoms, 16 bands, 310 irreducible k-points): 5 s on 4 vCPUs (AMD EPYC).", "Together these used 4.2 vCPU-hours."]}}